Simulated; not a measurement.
{"formula": "BaTcO4Cl", "space_group": "C2/m", "property": "Bader charges", "method": {"name": "r²SCAN, with Bader's analysis of the density", "program": "our DFT code", "known_error": "In our tests on over 100 crystals, our DFT code's and VASP's mean charges of an element differed by 0.01 e in the median, and by about 0.3 e at most, in perchlorates, where our DFT code's match a calculation with all the electrons."}, "notes": ["Sites are numbered by element in the order of the structure's list, and are given only where an element's atoms differ by 0.05 e or more.", "A Bader charge is not an oxidation state: in a salt it's usually smaller, and in an alloy it also counts how the atoms share the space.", "Our own script averages the atoms' charges, and gives any maximum of the density on a bond between two like atoms of a non-metal or metalloid to those atoms.", "The remaining notes are on the crystal's structure and ground state.", "The gap in r²SCAN is typically 20 to 30% too narrow, by our tests."], "values": {"mean_charges_e": {"Ba": 1.69, "Tc": 2.63, "O": -0.88, "Cl": -0.79}, "charges_of_unlike_sites_e": {"O1": -0.85, "O2": -0.85, "O3": -0.91}, "mean_basin_volumes_Å3": {"Ba": 25.7, "Tc": 11.1, "O": 18.8, "Cl": 38.1}}, "structure": {"cell": {"a": 10.938, "b": 8.189, "c": 7.482, "beta": 103.16}, "sites": [["Ba", "4i", 0.2121, 0, 0.1394], ["Tc", "4i", 0.3674, 0, 0.7471], ["O", "4i", 0.2971, 0, 0.5193], ["O", "4i", 0.4738, 0, 0.2286], ["O", "8j", 0.1746, 0.3312, 0.1434], ["Cl", "4i", 0.0386, 0, 0.7645]], "relaxed_in": "r²SCAN", "starting_structure": "a calculated one from the Alexandria database"}, "ground_state": {"method": "r²SCAN", "program": "our DFT code", "energy_above_hull_meV_per_atom": 47, "magnetic_order": "none"}, "notes_on_the_results": {"notes": ["The basins leave out 8% of the cell, where the density is under 0.001 electrons per bohr³."]}, "run_times": {"this_property": ["Our DFT code, r²SCAN single point with Bader charges (14 atoms, 147 k-points): 12 s on 16 vCPUs (Intel Xeon)."]}}